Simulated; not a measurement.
{"material": "amorphous SiO₂/largely crystalline HfO₂ with an oxide layer of 50% Ta and 50% W, at 3.6×10¹⁴ cations/cm²", "family": "thinner and thicker dipole layers between amorphous silica and largely crystalline hafnia", "design": {"dopant": "W", "codopant": "Ta", "share": 50, "cations": 4}, "added_cations_1e14_per_cm2": {"Ta": 1.81, "W": 1.81}, "method": "Learned potentials made this structure. NEP89 quenched the two films, and PET-MAD relaxed them, and then, with every mass set to 25 u, melted the middle of the stack at 5000 K, held it at 3200 K for 4.5 ps, cooled it to 1400 K in 9 ps and then to 100 K, and relaxed it. r²SCAN at 500 eV (PAW, Γ point, dipole correction) then relaxed it for up to 12 steps, towards 0.12 eV/Å. Atoms tagged 0 stayed where the potentials put them, and those tagged 2 moved as one body. The undoped stacks' and crystalline oxides' values were calculated beforehand in the DFT code, with the same PAW files. A threshold shift is the vacuum step of a blank, which is the same stack with a layer of HfO₂, less this stack's. The blank's layer has as many cations as this one. What HSE06 adds to the blank is taken from a blank with eight. No cell was tested for whether bonds still join the silica to the hafnia.", "check_against_measurements": "At this dose the method failed its check. With La, Al and Y, mean shifts from the blank were 0.165 V off, where predicting no shift gives 0.166, though the three came out in the measured order. From the stack with no layer, which wasn't the check's zero, they were 0.05 V off. The measured values were interpolated or scaled from other doses, and the other elements and quantities are unchecked at this one. Measured with Ta alone, in other stacks: about +0.1 V from a cap of unknown dose (Sato et al., VLSI Symposium 2008). No measured shift was compared for W.", "limits": "There is no silicon channel, gate metal or fixed charge, and the layer was put at the interface by hand. The potentials have no explicit long-range electrostatics. PET-MAD's energies favour large dipoles more than r²SCAN's do, so it probably exaggerates differences between layers. The slab's free faces can set its gap. The melt's height is fixed by an assumed volume for each oxide, which the added thickness mostly repeats.", "note": "This is one small glass. Its step scatters from glass to glass by 0.6 to 1.2 V, depending on the layer, so only the mean of many is a prediction. A state's shares are as the DFT code divides it among the atoms, and another division would give other shares.", "zero_of_the_shifts": "The blank only adds HfO₂ to HfO₂, which should shift nothing, yet its vacuum step lies 0.21 ± 0.05 V from that of the stack with no layer, for an unknown cause. So the zero of these shifts is unsure by about that much, and those from the blank were mostly more negative than the measured ones. This layer's mean shift is negative from the blank and positive from the stack with no layer, so the calculation doesn't show which way it moves a threshold.", "threshold_shift_of_all_cells_V": {"mean": -0.165, "standard_error": 0.078, "cells": 126, "mean_from_the_stack_with_no_layer": 0.047}, "r2SCAN": {"vacuum_step_hafnia_less_silica_eV": -0.432, "slab_gap_eV": 2.629, "highest_filled_state_shares": {"Si": 0.0, "O": 0.96, "Hf": 0.04, "Ta": 0.0, "W": 0.0}, "lowest_empty_state_shares": {"Si": 0.01, "O": 0.4, "Hf": 0.06, "Ta": 0.01, "W": 0.53}, "threshold_shift_V": -0.914, "largest_force_left_eV_per_angstrom": 0.1, "dopants": {"Ta": {"effective_coordination_number": 4.45, "oxygen_bond_angstrom": 1.91, "share_of_its_oxygens_on_Si": 0.0, "share_of_its_oxygens_on_Hf": 0.8}, "W": {"effective_coordination_number": 4.11, "oxygen_bond_angstrom": 1.808, "share_of_its_oxygens_on_Si": 0.11, "share_of_its_oxygens_on_Hf": 0.78}}, "Si_O_Si_bridges": 45, "oxygens_on_one_Si": 6, "O_O_bonds": 0}, "structure_from_the_learned_potentials": {"cell_angstrom": [10.5, 10.5, 28.0], "elements": "Si O Si O O Si Si O Si O O O O Si O Si O O O O Si O Si O O Si Si Si O O O O Si O O Si O O O Si O O O Si O Si O O O O O O O Si Si O O O O O O O Si Si Si O Si O O Si O O Hf Hf Hf Hf Hf O O O Hf Hf O Hf Hf O O O O O O Hf O O O O O O Hf Hf O Hf O O O O O O Hf O O O Hf O Hf O Hf Hf O O O O O Hf O Hf O O O O O Hf Hf O Hf Hf O O O O O O O O Ta O O O O W O O O O W O O O Ta", "tags": "111100101001000000000101111000010101001010100010101100110001111111110011222122222111221121121212111112121112121222121121221212121221122121112122111111111111111", "positions_angstrom": [[6.906, 4.75, 8.766], [3.718, 9.877, 13.474], [0.994, 1.901, 11.751], [2.934, 8.538, 11.445], [0.617, 8.298, 5.52], [5.634, 7.336, 8.201], [4.154, 3.697, 10.02], [6.863, 6.361, 8.651], [9.858, 8.084, 10.996], [8.092, 10.269, 7.597], [0.619, 5.64, 5.656], [5.01, 7.87, 9.596], [3.835, 1.949, 5.03], [0.667, 4.243, 6.486], [4.625, 6.351, 7.375], [8.202, 0.136, 6.002], [4.425, 3.103, 7.272], [7.179, 9.641, 5.19], [0.771, 4.534, 8.085], [8.822, 2.155, 8.231], [4.677, 1.736, 8.11], [5.495, 4.252, 9.321], [8.435, 2.931, 6.864], [2.78, 8.905, 8.837], [8.647, 7.185, 10.425], [0.168, 3.526, 14.142], [3.252, 10.129, 11.917], [1.352, 7.004, 6.116], [7.817, 1.752, 5.879], [5.42, 7.312, 5.029], [9.778, 3.491, 6.164], [0.352, 8.461, 9.803], [3.579, 0.453, 5.673], [6.428, 6.172, 11.493], [2.006, 3.444, 6.054], [3.814, 8.824, 10.054], [9.753, 10.49, 5.522], [1.272, 7.04, 7.75], [5.755, 8.058, 14.459], [5.799, 8.831, 5.595], [4.358, 10.248, 10.7], [2.869, 7.014, 5.568], [1.235, 2.83, 10.422], [7.788, 0.97, 8.645], [6.238, 1.427, 8.434], [0.658, 9.84, 6.018], [7.987, 4.589, 9.955], [2.009, 0.063, 5.463], [0.53, 5.263, 10.654], [0.725, 9.852, 7.627], [7.969, 0.501, 10.155], [8.658, 6.88, 15.432], [3.978, 0.544, 7.251], [3.627, 3.347, 5.876], [10.431, 5.649, 12.116], [2.081, 0.685, 11.765], [5.976, 8.555, 7.188], [4.214, 4.76, 5.277], [7.401, 4.099, 7.387], [1.16, 2.573, 13.229], [0.108, 7.26, 12.19], [3.979, 2.151, 9.532], [7.928, 5.845, 10.998], [1.302, 4.27, 9.629], [8.73, 0.364, 11.573], [4.334, 3.892, 11.622], [1.243, 8.54, 8.494], [8.846, 5.321, 12.22], [4.566, 9.791, 5.112], [4.319, 6.324, 5.772], [9.313, 9.373, 11.725], [2.89, 4.61, 9.562], [6.87, 4.415, 21.44], [9.457, 2.662, 22.538], [4.207, 9.664, 22.531], [0.778, 9.817, 18.733], [9.459, 9.662, 22.536], [8.31, 0.915, 22.964], [5.461, 6.163, 20.955], [2.739, 6.164, 21.151], [1.623, 4.415, 21.442], [5.973, 6.059, 18.778], [2.967, 9.446, 18.233], [0.579, 2.745, 18.808], [9.456, 6.161, 22.537], [5.501, 4.418, 22.914], [9.354, 8.688, 18.746], [1.288, 4.424, 19.386], [0.25, 7.917, 22.904], [8.28, 6.077, 18.168], [9.887, 0.666, 18.189], [1.623, 7.915, 21.434], [6.112, 9.215, 17.231], [8.309, 4.415, 22.966], [4.085, 3.848, 15.358], [0.25, 4.41, 22.912], [2.741, 5.565, 16.792], [1.586, 1.018, 19.384], [10.151, 8.622, 15.262], [2.344, 7.418, 17.596], [3.658, 6.589, 13.396], [6.872, 7.91, 21.436], [2.294, 2.826, 17.496], [2.736, 2.667, 21.154], [6.026, 6.408, 16.761], [5.418, 2.936, 17.208], [6.378, 1.864, 14.555], [0.212, 2.657, 20.956], [7.348, 2.755, 18.145], [7.991, 6.161, 21.144], [6.566, 7.923, 19.383], [5.457, 2.673, 20.955], [6.873, 0.915, 21.436], [2.736, 9.665, 21.143], [8.116, 10.201, 17.924], [5.499, 0.916, 22.903], [5.087, 5.39, 12.629], [4.862, 9.112, 18.844], [8.31, 7.908, 22.964], [0.533, 4.963, 13.414], [7.986, 2.666, 21.15], [3.06, 7.918, 22.961], [7.869, 1.311, 16.672], [4.207, 2.666, 22.541], [1.294, 7.81, 19.321], [1.621, 0.914, 21.437], [7.568, 3.993, 16.308], [3.06, 0.913, 22.962], [9.309, 3.487, 18.127], [0.209, 9.666, 20.95], [5.501, 7.915, 22.907], [9.28, 5.129, 16.588], [8.393, 1.116, 14.621], [3.059, 4.418, 22.971], [4.208, 6.165, 22.54], [9.858, 6.796, 19.103], [5.459, 9.66, 20.948], [7.024, 0.929, 19.148], [1.575, 8.21, 14.216], [4.166, 7.28, 18.621], [0.216, 6.16, 20.957], [9.218, 2.794, 14.057], [0.25, 0.91, 22.91], [7.983, 9.662, 21.154], [6.001, 3.426, 15.338], [6.82, 4.312, 19.33], [0.848, 8.851, 16.808], [6.239, 4.744, 13.991], [10.017, 10.379, 14.538], [3.574, 4.01, 17.179], [0.286, 6.319, 17.416], [4.314, 4.701, 18.649], [10.004, 1.356, 11.558], [3.522, 8.077, 15.932], [3.342, 8.174, 14.195], [8.302, 9.268, 16.027], [7.771, 0.568, 12.819], [0.222, 3.977, 15.696], [6.833, 7.838, 15.887]]}, "structure_after_r2SCAN": {"cell_angstrom": [10.5, 10.5, 28.0], "elements": "Si O Si O O Si Si O Si O O O O Si O Si O O O O Si O Si O O Si Si Si O O O O Si O O Si O O O Si O O O Si O Si O O O O O O O Si Si O O O O O O O Si Si Si O Si O O Si O O Hf Hf Hf Hf Hf O O O Hf Hf O Hf Hf O O O O O O Hf O O O O O O Hf Hf O Hf O O O O O O Hf O O O Hf O Hf O Hf Hf O O O O O Hf O Hf O O O O O Hf Hf O Hf Hf O O O O O O O O Ta O O O O W O O O O W O O O Ta", "tags": "111100101001000000000101111000010101001010100010101100110001111111110011222122222111221121121212111112121112121222121121221212121221122121112122111111111111111", "positions_angstrom": [[6.957, 4.758, 8.783], [3.998, 9.994, 13.373], [1.128, 1.955, 11.735], [2.993, 8.604, 11.43], [0.617, 8.298, 5.52], [5.634, 7.336, 8.201], [4.2, 3.712, 10.024], [6.863, 6.361, 8.651], [9.908, 8.13, 11.014], [8.092, 10.269, 7.597], [0.619, 5.64, 5.656], [5.023, 7.844, 9.603], [3.835, 1.949, 5.03], [0.667, 4.243, 6.486], [4.625, 6.351, 7.375], [8.202, 0.136, 6.002], [4.425, 3.103, 7.272], [7.179, 9.641, 5.19], [0.771, 4.534, 8.085], [8.822, 2.155, 8.231], [4.677, 1.736, 8.11], [5.578, 4.213, 9.359], [8.435, 2.931, 6.864], [2.815, 8.887, 8.794], [8.708, 7.2, 10.458], [0.422, 3.607, 14.142], [3.385, 10.184, 11.862], [1.352, 7.004, 6.116], [7.817, 1.752, 5.879], [5.42, 7.312, 5.029], [9.778, 3.491, 6.164], [0.402, 8.488, 9.813], [3.579, 0.453, 5.673], [6.525, 6.094, 11.516], [2.006, 3.444, 6.054], [3.843, 8.831, 10.019], [9.753, 10.49, 5.522], [1.272, 7.04, 7.75], [6.194, 8.371, 14.554], [5.799, 8.831, 5.595], [4.437, 10.26, 10.593], [2.869, 7.014, 5.568], [1.328, 2.917, 10.425], [7.788, 0.97, 8.645], [6.238, 1.427, 8.434], [0.658, 9.84, 6.018], [8.088, 4.616, 9.924], [2.009, 0.063, 5.463], [0.672, 5.391, 10.602], [0.725, 9.852, 7.627], [8.01, 0.59, 10.18], [9.091, 7.079, 15.475], [3.978, 0.544, 7.251], [3.627, 3.347, 5.876], [10.579, 5.717, 12.083], [2.223, 0.747, 11.729], [5.976, 8.555, 7.188], [4.214, 4.76, 5.277], [7.401, 4.099, 7.387], [1.359, 2.619, 13.206], [0.187, 7.332, 12.205], [3.995, 2.168, 9.533], [8.039, 5.829, 11.013], [1.386, 4.335, 9.605], [8.833, 0.454, 11.577], [4.343, 3.921, 11.627], [1.264, 8.542, 8.49], [9.012, 5.308, 12.191], [4.566, 9.791, 5.112], [4.319, 6.324, 5.772], [9.334, 9.433, 11.678], [2.977, 4.643, 9.484], [7.36, 4.669, 21.512], [9.948, 2.916, 22.61], [4.697, 9.918, 22.603], [1.274, 10.052, 18.815], [9.95, 9.916, 22.608], [8.801, 1.169, 23.036], [5.951, 6.417, 21.027], [3.23, 6.418, 21.223], [2.114, 4.669, 21.514], [6.483, 6.316, 18.845], [3.445, 9.703, 18.325], [1.035, 2.992, 18.891], [9.947, 6.415, 22.61], [5.992, 4.672, 22.987], [9.872, 8.871, 18.858], [1.685, 4.708, 19.449], [0.741, 8.171, 22.976], [8.752, 6.307, 18.23], [10.338, 0.889, 18.35], [2.114, 8.169, 21.507], [6.535, 9.455, 17.295], [8.8, 4.669, 23.038], [4.565, 4.081, 15.407], [0.74, 4.664, 22.984], [3.245, 5.847, 16.812], [2.069, 1.278, 19.449], [10.578, 8.697, 15.4], [2.855, 7.686, 17.659], [4.178, 6.77, 13.521], [7.363, 8.164, 21.508], [2.738, 3.126, 17.564], [3.227, 2.921, 21.226], [6.467, 6.636, 16.818], [5.853, 3.142, 17.295], [6.698, 1.834, 14.792], [0.702, 2.911, 21.028], [7.796, 2.971, 18.218], [8.482, 6.415, 21.216], [7.069, 8.196, 19.442], [5.948, 2.927, 21.027], [7.364, 1.169, 21.508], [3.227, 9.919, 21.215], [8.606, 10.393, 18.093], [5.99, 1.17, 22.975], [5.268, 5.277, 12.71], [5.333, 9.393, 18.926], [8.801, 8.162, 23.036], [0.741, 5.008, 13.332], [8.476, 2.92, 21.222], [3.55, 8.172, 23.034], [8.347, 1.474, 16.787], [4.698, 2.92, 22.613], [1.796, 8.024, 19.377], [2.111, 1.168, 21.509], [7.983, 4.197, 16.343], [3.55, 1.167, 23.034], [9.762, 3.707, 18.162], [0.699, 9.92, 21.023], [5.991, 8.169, 22.979], [9.703, 5.331, 16.632], [8.715, 1.11, 14.71], [3.55, 4.672, 23.044], [4.699, 6.419, 22.612], [10.382, 6.977, 19.149], [5.95, 9.914, 21.02], [7.489, 1.168, 19.251], [1.998, 8.249, 14.318], [4.667, 7.55, 18.679], [0.706, 6.414, 21.03], [9.502, 2.812, 14.166], [0.741, 1.164, 22.982], [8.473, 9.916, 21.226], [6.452, 3.498, 15.398], [7.3, 4.552, 19.389], [1.338, 9.112, 16.885], [6.628, 4.576, 13.836], [10.318, 10.355, 14.486], [4.048, 4.279, 17.237], [0.725, 6.562, 17.388], [4.795, 4.968, 18.693], [10.148, 1.392, 11.52], [3.984, 8.42, 15.999], [3.761, 8.355, 14.267], [8.786, 9.427, 16.236], [7.989, 0.711, 12.893], [0.568, 4.147, 15.658], [7.25, 8.091, 15.98]]}, "run_times": ["melt and quench of 2 cells with the learned potential PET-MAD, 64 runs (159 atoms): 2,509 to 5,052 s each on 4 vCPUs (AMD EPYC, Intel Xeon).", "r²SCAN relaxation, 128 runs (159 atoms): 104 to 680 s each on 16 vCPUs (AMD EPYC, Intel Xeon).", "HSE06 single point, 4 runs (159 atoms): 399 to 726 s each on 16 vCPUs (AMD EPYC)."]}